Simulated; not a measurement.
{"formula": "Cu2CdSnTe4", "space_group": "I-42m", "property": "point defect", "of": {"defect": "N on Te's site"}, "method": {"name": "DD-RSH-CAM supercell at one k-point, with the atoms held where r²SCAN+rVV10 left them after a search in PBEsol, and corrected for its size", "program": "VASP 6.6.1, with our DFT code for the band gap and the permittivities, and pydefect 0.10.1 for the correction", "known_error": "Four deep acceptors' levels were 0.4 to 1.2 eV deeper than measured."}, "notes": ["Those differ slightly, which adds to the error of any difference between the runs, and can by itself fail a check.", "Only the nearest neighbours are listed, so longer bonds may be left out.", "A shallow level's depth isn't the hybrid's own, since the model takes its mass and permittivity from the study in r²SCAN.", "The remaining notes are on the crystal's structure and ground state.", "r²SCAN+rVV10 puts Cu's and Ag's filled d levels too high, so such a compound's gap is typically 0.6 to 1.1 eV too narrow, and can close.", "With spin–orbit coupling a gap in r²SCAN+rVV10 is usually too narrow, so it needn't be nearer the real one than the gap without."], "caution": "Some of these results are doubtful; see the notes after them.", "structure": {"cell": {"a": 6.218, "c": 12.299}, "sites": [["Cu", "4d", 0, 0.5, 0.25], ["Cd", "2a", 0, 0, 0], ["Sn", "2b", 0, 0, 0.5], ["Te", "8i", 0.2479, 0.2479, 0.358]], "relaxed_in": "r²SCAN+rVV10", "starting_structure": "a calculated one from the Materials Project"}, "values": {"host_band_gap_eV": 0.85, "stable_charges": [0, -1], "transition_levels": [{"charges": "0/-1", "above_valence_band_eV": 0.04, "below_conduction_band_eV": 0.82, "kind": "shallow acceptor"}]}, "ground_state": {"method": "r²SCAN+rVV10", "program": "our DFT code", "energy_above_hull_meV_per_atom": 12, "magnetic_order": "none"}, "notes_on_the_results": {"notes": ["Charges from +1 to −1 were calculated, in a supercell of 48 atoms whose images lie 11.6 Å apart. There, at one mean-value k-point, away from Γ, VASP relaxed six defect structures with PBEsol, and then, with r²SCAN+rVV10, the best at each charge that the defect held. A relaxation stops, often at its first step in the second functional, once it is predicted to gain under 4 meV more in the first or 8 meV in the second, and that gain is counted. One that runs out of steps may have up to 50 meV left. The size correction (after Kumagai and Oba) uses a static permittivity of 12.9 to 13.7 by axis, from our DFT code's perturbation theory with r²SCAN. That functional gives this crystal a direct gap of only 0.21 eV, so the permittivity is a rough one, from a coarse k-mesh that avoids the points of high symmetry.", "VASP then ran DD-RSH-CAM on two of the defect's structures and on the perfect cell, with the atoms held. Those are the states that were stable in r²SCAN or might become so, and the hybrid hasn't tested any other charge. The valence-band top is the perfect cell's highest level, moved by r²SCAN's step from its k-point to the true top, and the gap of 0.9 eV is DD-RSH-CAM's by our DFT code. Spin–orbit coupling is left out, and may narrow that gap by up to a few tenths of an eV. DD-RSH-CAM's share of exact exchange falls from 100% at short range to 7% at long range, which is the inverse of the crystal's electronic permittivity, and is half way between at 0.4 Å. In our tests DD-RSH-CAM gives Cu₂O its measured gap, but makes those of CuCl, CuBr and CuI 0.5 to 0.8 eV too wide.", "As the Fermi level rises through the gap, the defect's charge goes from 0 to −1. (0/−1) is shallow: no deeper state of its hole was found, and a hydrogen-like model with a calculated band mass of 0.45 free-electron masses binds it by roughly 0.036 eV. No positive state was found to be stable in the gap.", "Counting from the valence-band top, the study from r²SCAN+rVV10's energies, in HSE06's gap of 0.7 eV, has (0/−1) shallow, about 0.036 eV from the valence-band top by a hydrogen-like model.", "At a charge of −1, it has 2 Cu at 1.94 Å, 1 Sn at 2.08 Å and 1 Cd at 2.24 Å, where Te had 2 Cu at 2.57 Å, 1 Sn at 2.79 Å and 1 Cd at 2.82 Å, and lies 0.3 Å off the site, and 2 Cu atoms have moved 0.8 Å towards the defect's site.", "In DD-RSH-CAM some of the charge is in a band at a charge of 0, so that state is left out.", "At a charge of −1, DD-RSH-CAM leaves a force of 1.1 eV/Å, net of any in the perfect cell, on an atom, so that state might gain up to some tenths of an eV by relaxing.", "These further numbers aren't settled. A state at a charge of 0 isn't counted, since some of the charge is in a band. If it is counted, then by DD-RSH-CAM's own states, at 0 and −1, (0/−1) lies 0.04 eV above the valence-band top. The energy of so spread a hole depends on the cell. At its one k-point, the perfect crystal's highest filled level lies 0.13 eV below the valence-band top, and the hole gains up to 0.12 eV by exchange with itself."]}, "run_times": {"this_property": ["Our DFT code, r²SCAN DFPT permittivity and Born charges with their ground state (8 atoms, 144 k-points, 9×9×9 k-mesh for the density and further k-points of its own for the field's response): 83 s on 16 vCPUs (AMD EPYC).", "Our DFT code, RPA@r²SCAN dielectric matrix at one q-point with its ground state (8 atoms, 4 k-points, 992 empty bands, 150 eV screening cutoff): 25 s on 16 vCPUs (AMD EPYC).", "Our DFT code, DD-RSH-CAM single point, 2 runs (8 atoms, 75 k-points): 67 s to 1.8 min each on 16 vCPUs.", "Our DFT code, DD-RSH-CAM's screened stand-in single point with band energies, 2 runs (8 atoms, 75 k-points): 77 s (bands at 3 k-points) and 97 s (bands at 2 k-points) on 16 vCPUs (AMD EPYC).", "Our DFT code, r²SCAN single point, 2 runs (8 atoms): 9 s (36 k-points) and 13 s (144 k-points) on 4 vCPUs (AMD EPYC).", "Our DFT code, r²SCAN single point with band energies, 4 runs (8 atoms): from 9 s (5×5×5 k-mesh, bands at 3 k-points) to 23 s (5×5×5 k-mesh, bands at 61 k-points) on 4 vCPUs (AMD EPYC), summing to 54 s.", "Our DFT code, HSE06 single point with band energies, 2 runs (8 atoms, 75 k-points): 79 s (bands at 2 k-points) and 1.8 min (bands at 3 k-points) on 16 vCPUs (AMD EPYC).", "Our DFT code, HSE06 single point (8 atoms, 75 k-points): 40 s on 16 vCPUs (AMD EPYC).", "Our DFT code, r²SCAN DFPT permittivity and Born charges with their ground state (8 atoms, 32 k-points): 8.8 min on 4 vCPUs (AMD EPYC).", "Our DFT code, r²SCAN DFPT Γ-point phonons with their ground state (8 atoms, 32 k-points): 29 min on 4 vCPUs (AMD EPYC).", "pydefect, finite-size charge corrections, 6 runs: 2 to 3 s each on 4 vCPUs (AMD EPYC), summing to 13 s.", "Its runs, timed or not, include those on the perfect crystal, and the semilocal search for the defect's structures."]}}